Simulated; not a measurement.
{"formula": "Bi2MoO6", "space_group": "Cmce", "property": "vacancy", "of": {"defect": "O vacancy", "charge": 0}, "method": {"name": "r²SCAN supercell, relaxed in a fixed cell", "program": "dft", "known_error": "In 25 pure metals the vacancy's energy was 0.3 eV from the measured one on average and up to 1.1 eV off, and O's in twelve oxides 0.8 eV and up to 1.9; no alloy or metallic compound was checked, and of magnetic compounds only two oxides, whose O vacancies were 0.3 and 0.9 eV too high."}, "notes": ["Only the neutral defect was calculated, though in a crystal with a gap a charged one may cost less.", "An element's sites are numbered in the order in which the structure lists them.", "The values leave out spin–orbit coupling.", "The remaining notes are on the crystal's structure and ground state.", "A real form can lie above another if it is made at high pressure or temperature. DFT can also misrank two forms, as r²SCAN puts rutile above anatase, and hcp Co above bcc."], "caution": "The crystal's structure or ground state is in some doubt; see the notes after the results.", "values": {"formation_energy_with_its_atom_put_in_its_element_eV": null, "element_as": null, "change_of_net_moment_muB": null}, "structure": {"cell": {"a": 5.374, "b": 16.632, "c": 5.387}, "sites": [["Bi", "8f", 0, 0.1726, 0.4769], ["Mo", "4a", 0, 0, 0], ["O", "8e", 0.25, 0.2499, 0.25], ["O", "8e", 0.25, 0.4813, 0.25], ["O", "8f", 0, 0.1099, 0.0766]], "relaxed_in": "r²SCAN", "starting_structure": "a calculated one from the Materials Project"}, "ground_state": {"method": "r²SCAN", "program": "dft", "energy_above_hull_meV_per_atom": 59, "magnetic_order": "none"}, "notes_on_the_results": {"notes": ["Its energy isn't settled. Of the 36 atoms over 5.1 Å away, it moves 4 by more than the 0.5 Å that is allowed. The largest such move is O's 0.89 Å, so the supercell may be too small for it, or the crystal unstable. The crystal itself has a lower form, into which the defect lets it relax. With the atom put back, the supercell of 72 atoms relaxes to 50 meV per atom under the crystal, or 3.63 eV in all. There O has moved furthest, by 0.56 Å, and to within 0.1 Å the space group is Pc. The electrons or holes that it frees crowd the bands of so small a supercell, which can make its energy far too high. In a supercell of 72 atoms that repeats every 10.3 Å, the calculation gave 0.46 eV for the vacancy on O3, against O₂ molecules. That is after 2.69 eV was taken off, by an estimate, for electrons or holes that crowd the bands. The vacancy is set against the supercell relaxed without it, which lies 3.63 eV under the undistorted crystal. A lone vacancy's energy in this crystal may be very different, so nothing here counts as a value. A learned potential (PET-OMat) finds the crystal itself ready to distort, as DFT does, so DFT started from the undistorted crystal. Other minima weren't looked for, and one may be lower.", "The remaining notes are on the crystal's structure and ground state.", "The crystal lies 59 meV per atom above another structure of this formula, a measured one (COD 9011351) in space group Pca2_1.", "In r²SCAN, a gap as narrow as this crystal's is often half the real one, or less."]}, "run_times": {"this_property": ["The learned potential PET-OMat, relaxations of a supercell with a vacancy (71 atoms, 3 defect positions): 95 s on 16 vCPUs (Intel Xeon).", "r²SCAN relaxation in a fixed cell, 4 runs (16 k-points): from 84 s (71 atoms, 11 steps) to 3.4 min (71 atoms, 18 steps) on 16 vCPUs (AMD EPYC), summing to 9.3 min.", "r²SCAN single point, 8 runs: from 61 s (71 atoms, 16 k-points, spin-polarised) to 1.9 min (71 atoms, 45 k-points) on 16 vCPUs (AMD EPYC), summing to 12 min.", "r²SCAN single point, 2 runs (18 atoms): 37 s (64 k-points) and 38 s (180 k-points) on 4 vCPUs (AMD EPYC).", "Together these used 6.1 vCPU-hours.", "Its runs, timed or not, include those on the perfect crystal, but not any shared ones behind its element's energy."]}}